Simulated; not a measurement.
{"formula": "Cu3AsS4", "space_group": "Pmn2_1", "property": "point defect", "of": {"defect": "Si on As's site"}, "method": {"name": "HSE06 supercell at one k-point, with the atoms held where r²SCAN left them after a search in PBEsol, and corrected for its size", "program": "VASP 6.6.1, with our DFT code for the band gap and the permittivities, our DFT code for the step to the valence-band top, and pydefect 0.10.1 for the correction", "known_error": "Only two deep acceptors' levels were checked, which were 0.06 and 0.13 eV deeper than measured. Any check of this hybrid's levels against measurement, here or in the notes, used r²SCAN's step from the supercell's highest filled level to the valence-band top. None was repeated with the hybrid's own step, which is used here. That step is calculated in our DFT code, and is taken to be the same in VASP."}, "notes": ["Only the nearest neighbours are listed, so longer bonds may be left out.", "The remaining notes are on the crystal's structure and ground state.", "r²SCAN puts Cu's and Ag's filled d levels too high, so such a compound's gap is typically 0.6 to 1.1 eV too narrow, and can close."], "caution": "Some of these results are doubtful; see the notes after them.", "values": {"host_band_gap_eV": 0.94, "stable_charges": [0, -1], "further_charges_may_be_stable": true, "transition_levels": [{"charges": "0/-1", "above_valence_band_eV": null, "below_conduction_band_eV": null}]}, "structure": {"cell": {"a": 7.373, "b": 6.407, "c": 6.127}, "sites": [["Cu", "2a", 0, 0.1595, 0], ["Cu", "4b", 0.2494, 0.3285, 0.5047], ["As", "2a", 0, 0.83, 0.498], ["S", "2a", 0, 0.1575, 0.3719], ["S", "2a", 0, 0.8268, 0.8646], ["S", "4b", 0.2489, 0.6626, 0.3747]], "relaxed_in": "r²SCAN", "starting_structure": "a measured one from the Crystallography Open Database"}, "ground_state": {"method": "r²SCAN", "program": "our DFT code", "energy_above_hull_meV_per_atom": 24, "magnetic_order": "none"}, "notes_on_the_results": {"notes": ["Charges from +1 to −1 were calculated, in a supercell of 64 atoms whose images lie 11.5 Å apart. There, at one mean-value k-point, away from Γ, VASP relaxed six defect structures with PBEsol, and then, with r²SCAN, the best at each charge that the defect held. A relaxation stops, often at its first step in the second functional, once it is predicted to gain under 4 meV more in the first or 8 meV in the second, and that gain is counted. One that runs out of steps may have up to 50 meV left. The size correction (after Kumagai and Oba) uses a static permittivity of 13.2 to 14.4 by axis, from our DFT code's perturbation theory with r²SCAN. That functional gives this crystal a direct gap of only 0.16 eV, so the permittivity is a rough one, from a coarse k-mesh that avoids the points of high symmetry.", "VASP then ran HSE06 on two of the defect's structures and on the perfect cell, with the atoms held. Those are the states that were stable in r²SCAN or might become so, and the hybrid hasn't tested any other charge. The valence-band top is the perfect cell's highest level, moved by HSE06's own step from its k-point to the true top, and the gap of 0.9 eV is HSE06's by our DFT code. The step from the perfect cell's highest filled level to the valence-band top is 0.22 eV, by two HSE06 runs in our DFT code on r²SCAN's structures: the perfect supercell at its one k-point, and the crystal's own cell on a k-mesh. Having only one k-point shifts that level, usually downwards through the exact exchange, and counting the step from it cancels that error.", "As the Fermi level rises through the gap, the defect's charge goes from 0 to −1. (0/−1) isn't settled: at a charge of 0, not every starting structure settled in the search for a distortion that traps its hole. It isn't known whether the defect can turn positive.", "Counting from the valence-band top, the study from r²SCAN's energies, in the same gap, has (0/−1) not settled.", "At a charge of −1, it has 4 S at 2.15 Å, where As had 4 S at 2.25 Å.", "In HSE06 some of the charge is in a band at a charge of 0, so that state is left out.", "These further numbers aren't settled. A state at a charge of 0 isn't counted, since some of the charge is in a band. If it is counted, then by HSE06's own states, at 0 and −1, (0/−1) lies 0.03 eV above the valence-band top. The energy of so spread a hole depends on the cell. At its one k-point, the perfect crystal's highest filled level lies 0.22 eV below the valence-band top, and the hole gains up to 0.11 eV by exchange with itself.", "Another form of this crystal is 2 meV per atom lower, so this one may be unstable to a distortion that this supercell can't hold."]}, "run_times": {"this_property": ["Our DFT code, r²SCAN single point (16 atoms, 36 k-points): 14 s on 4 vCPUs (AMD EPYC).", "Our DFT code, HSE06 single point with band energies, 2 runs (16 atoms, 54 k-points): 2.5 min (bands at 2 k-points) and 2.8 min (bands at 4 k-points) on 16 vCPUs (AMD EPYC).", "Our DFT code, HSE06 single point (16 atoms, 54 k-points): 87 s on 16 vCPUs (AMD EPYC).", "Our DFT code, r²SCAN single point with band energies (16 atoms, 64 k-points, bands at 4 k-points): 14 s on 4 vCPUs (AMD EPYC).", "Our DFT code, r²SCAN DFPT permittivity and Born charges with their ground state (16 atoms, 36 k-points): 4.2 min on 16 vCPUs (AMD EPYC).", "Our DFT code, r²SCAN DFPT Γ-point phonons with their ground state (16 atoms, 36 k-points): 45 min on 16 vCPUs (AMD EPYC).", "pydefect, finite-size charge corrections, 6 runs: 2 to 3 s each on 4 vCPUs, summing to 16 s.", "Our DFT code, HSE06 single point of the perfect supercell for the step to the valence-band top (64 atoms, 1 k-point): 32 s on 16 vCPUs (Intel Xeon).", "Our DFT code, HSE06 single point with band edges for the step to the valence-band top (16 atoms, 64 k-points): 49 s on 16 vCPUs (Intel Xeon).", "Its runs, timed or not, include those on the perfect crystal, and the semilocal search for the defect's structures."]}}